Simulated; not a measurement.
{"property": "capture of carriers at a defect's level", "host": "α-quartz SiO₂", "formula": "SiO2", "space_group": "P3_221", "defect": "P on a site of Si next to an interstitial H", "symbol": "P_Si–H_i", "level": "(-1/-2)", "method": "Every value is calculated by DFT, and not measured, in our plane-wave PAW DFT code. Each is under its method's name: the screened hybrid HSE06; DD-r²SCAN, which is r²SCAN with a share of 1/ε∞ = 0.417 of unscreened exact exchange; the middle-range hybrid HISS; or plain r²SCAN, whose gap is too narrow. The cell has 144 sites, on r²SCAN's lattice, with one mean-value k-point and smooth cutoffs centred on 510 eV (HSE06 and HISS) and 540 eV (DD-r²SCAN and r²SCAN). Each charge's start came from a search of many sites, shapes and spins in r²SCAN and HSE06, on an earlier build. HSE06 relaxed those starts. To find two states that a downhill path joins, one charge's structure is then given the other charge and relaxed. Each method relaxed both states at those spins, and followed each along the line through the minima, with closed shells kept unpolarised. Lower electronic states were searched for at both minima's structures, and not at the other points. The points take a looser SCF tolerance than the default, which moved a test's energy by under 0.2 meV. Where the carrier leaves its orbital on the defect, the difference of the two curves is extended as a straight line. Levels have Kumagai and Oba's correction (Phys. Rev. B 89, 195205), and count from that method's own band edges. The ions beyond the cell are added, as a second vibration that a point charge displaces, to the relaxation energies, Huang–Rhys factors, light, barriers and cross-sections. Cross-sections follow Alkauskas, Yan and Van de Walle (Phys. Rev. B 90, 075202), on each method's anharmonic curves. All take HSE06's electron–phonon coupling with the bands within 26 meV of the edge, uncorrected for the cell's charge, and a point charge's Sommerfeld factor at HSE06's harmonic mean mass. That analysis is by our own code. There is no spin–orbit coupling, dispersion term, vibrational entropy or narrowing of the gap by vibrations.", "lab_check": {"result": "This kind missed most of the marks that were set before it was compared with measurements. Only its levels passed. The figures are HSE06's, mostly for Si, Ge and GaN, and no gate oxide or silicon nitride was checked.", "levels": "Passed in HSE06 and DD-r²SCAN, and missed in the other two. 55 of 57 were found, and missed by 0.13 eV on average (10% of the gap), and by up to 0.67. DD-r²SCAN's missed by 0.13, HISS's by 0.18 and r²SCAN's by 0.28. Differences within a host missed by 0.14 eV, which is 90% of their mean size, though those over 0.2 eV had the right sign in 93% of pairs. The only three in oxides (Ga₂O₃ and ZnO) were all about 0.4 eV too shallow (34 to 71% of their depth). HSE06's gaps of GaN and AlN are 8% too narrow, and the other hybrids' 5 to 16% too wide. Oxides' gaps may be further off.", "relaxation_energies": "Missed. 20 were too large by 0.17 eV on average (53% of the measured mean), as an offset and not a factor, and the other hybrids' were larger still. In GaN about 0.07 eV of that comes from how the measured ones are defined. Changes within a host were good to 28%, and those over 0.1 eV had the right sign in 96% of pairs. Ten phonon energies were 37% too low, largely as they leave out the ions beyond the cell.", "light": "Missed. All 16 energies were too low, by 0.45 eV on average (17%; DD-r²SCAN's missed by 12% and HISS's by 11%) and by up to 1.3 in ZnO, though changes over 0.2 eV within a host all had the right sign. Ten widths in GaN were within 11% on average, but their order was unreliable.", "cross_sections": "Missed badly. 30 of 44 got a value. The 16 that release under three times their relaxation energy were off by a median factor of 10, and by up to 10⁵. The other 14 were off by a median factor of about 6,000, and by up to 10¹⁰ or more, nearly all too low, as were all 7 at attractive centres.", "barriers": "Missed. The cross-sections' own had a value for only 11, which missed by 0.02 eV on average, or as much as their size. Of the 16 classical barriers on the curves, 8 were under 0.1 eV, and the rest were 0.12 to 2.3 eV. So a high barrier or a small cross-section here doesn't show that the real capture is slow."}, "known_error": "A random sample, of 69 levels of 25 defects, was repeated in HSE06 in a cell about twice as large, at one k-point. In gaps over 2 eV the levels moved by 0.3% of the gap on average, the relaxation energies by 1.5% of their mean and the barriers by 5% of theirs. In narrower gaps those were 1.3%, 7% and 27%, the last mostly in a few cases. Cross-sections typically moved under twofold, but at worst by over 10⁵ (in Ge). By the later, fuller set of those repeats, about one in nine distances between the minima, and one in seven Huang–Rhys factors, moved by 10% or more. Searching 26 crossings in all coordinates changed their barriers by about 20% of their mean, and lowered 5 by over 0.1 eV. In a small cell, VASP's HSE06 repeated 172 sums of the two relaxation energies to 0.3% of their mean in the wider gaps, and to 0.5% in the narrower. In one more it ended in another electronic state, and was 55% higher. A barrier that rests on an extended curve is rough. Searching 61 defects again, with three times the random moves, found a lower state at 7 of their 183 stable charges (4%).", "definitions": "Q is the mass-weighted distance along the straight line from the higher charge's minimum (x = 0) to the lower's (x = 1). A charge's relaxation energy is its energy at the other's structure above its own minimum. Its phonon energy is from the cell's curvature along Q about that minimum, and its Huang–Rhys factor counts the phonons in its relaxation. A barrier on the curves is the least classical energy at which the two states meet, with the carrier at its band's edge. Tunnelling or a crossing off the line can make a real activation energy far lower, and a repulsive centre's field adds to it. Marcus's is (released − λ)²/4λ, for the mean relaxation energy λ, where the two are within twofold. A capture is inverted if it releases more than the final charge's relaxation energy. Light's energies are vertical ones, between the level and that band's edge. They're given where they lie in the gap and both charges keep the carrier on the defect, and don't show that it glows. A width is at half height, for a Gaussian. It takes one vibration along the line for all those in the cell, and so is narrower than they would give wherever soft and stiff ones both take part. A cross-section is for direct capture by many phonons alone, into one final structure, and is the coefficient over √(3kT/m), with the density-of-states mass. It leaves out capture through excited or hydrogen-like states, other vibrations, Auger capture and light, so a real one can be far larger. The carrier is taken to be in its band, though many oxides trap holes by themselves. A host's atom between the sites, with an empty site beside it, has sometimes just swung aside by about 1 Å, with its bonds whole. A small v is a vacancy.", "notes_with_values_in_HSE06_unless_they_name_another_method": ["Some of these results are doubtful; see the notes after them."], "band_gap_eV": {"HSE06": 7.82, "DD-r²SCAN": 10.58, "HISS": 8.97, "r²SCAN": 6.61}, "level_above_valence_band_eV": {"HSE06": 4.84, "DD-r²SCAN": 6.76, "HISS": 5.65, "r²SCAN": 4.07}, "distance_between_the_minima_u½Å": {"HSE06": 4.02, "DD-r²SCAN": 3.91, "HISS": 3.93, "r²SCAN": 4.22}, "longest_move_of_an_atom_Å": {"HSE06": 0.4, "DD-r²SCAN": 0.36, "HISS": 0.37, "r²SCAN": 0.41}, "part_of_each_relaxation_energy_from_ions_beyond_the_cell_eV": 0.33, "states": [{"charge": -1, "net_spin_μB": 1, "structure_in_HSE06": "One O lies between the sites, with 1 P at 1.49 Å, 1 Si at 1.94 Å and 3 O at 2.37 to 2.43 Å. One O lies between the sites, with 2 Si at 1.64 to 1.80 Å. One H lies on a 2-fold site of O, with 1 Si at 1.49 Å. One P lies 0.38 Å from a 4-fold site of Si, with 3 O at 1.49 to 1.56 Å. A 2-fold site of O is empty, 1.38 Å from the O, 1.45 Å from the O and 2.83 Å from the H. The two empty sites are 2.62 Å apart. Of the host's other atoms, these have drawn together: Si–Si from 3.06 to 2.54 Å.", "relaxation_energy_eV": {"HSE06": 1.55, "DD-r²SCAN": 1.78, "HISS": 1.73, "r²SCAN": 1.4}, "phonon_energy_meV": {"HSE06": 26, "DD-r²SCAN": 28, "HISS": 27, "r²SCAN": 24}, "Huang_Rhys_factor": {"HSE06": 50.0, "DD-r²SCAN": 55.0, "HISS": 54.0, "r²SCAN": 48.0}}, {"charge": -2, "net_spin_μB": 0, "structure_in_HSE06": "One O lies between the sites, with 1 P at 1.56 Å, 1 Si at 1.78 Å and 1 O at 2.31 Å. One O lies between the sites, with 2 Si at 1.67 to 1.74 Å. One H lies between the sites, with 1 Si at 1.45 Å. One P lies 0.45 Å from a 4-fold site of Si, with 3 O at 1.56 to 1.66 Å. A 2-fold site of O is empty, 3.47 Å from the O, 3.84 Å from the O and 0.39 Å from the H. A 2-fold site of O is empty, 1.48 Å from the O, 1.55 Å from the O and 3.01 Å from the H. The two empty sites are 2.62 Å apart. Of the host's other atoms, these have drawn together: Si–Si from 3.06 to 2.56 Å.", "relaxation_energy_eV": {"HSE06": 1.81, "DD-r²SCAN": 2.0, "HISS": 1.95, "r²SCAN": 1.75}, "phonon_energy_meV": {"HSE06": 30, "DD-r²SCAN": 33, "HISS": 32, "r²SCAN": 28}, "Huang_Rhys_factor": {"HSE06": 52.0, "DD-r²SCAN": 54.0, "HISS": 53.0, "r²SCAN": 53.0}}], "electron_capture": {"reaction": "P_Si–H_i(-1) + e⁻ → P_Si–H_i(-2)", "centre": "repulsive", "energy_released_eV": {"HSE06": 2.98, "DD-r²SCAN": 3.82, "HISS": 3.33, "r²SCAN": 2.54}, "Marcus's_barrier_eV": {"HSE06": 0.25, "DD-r²SCAN": 0.49, "HISS": 0.3, "r²SCAN": 0.15}, "emitted_light_eV": {"HSE06": 1.17, "DD-r²SCAN": 1.82, "HISS": 1.37, "r²SCAN": 0.79}, "its_width_at_0_K_eV": {"HSE06": 0.65, "DD-r²SCAN": 0.69, "HISS": 0.68}, "absorbed_light_that_frees_the_carrier_eV": {"HSE06": 4.53, "DD-r²SCAN": 5.61, "HISS": 5.06, "r²SCAN": 3.94}, "doubts_on_the_cross_section": "A point charge overstates the repulsion of so heavy or weakly screened a carrier.", "direct_multiphonon_cross_section_at_300_K_cm²": {"HSE06": 2.7e-23, "DD-r²SCAN": "under 1e-24", "HISS": 7.3e-24, "r²SCAN": 3.7e-22}, "in_HSE06": {"coupling_eV_per_u½Å": 0.0023, "coupling_taken_at": "P_Si–H_i(-2)", "Sommerfeld_factor_at_300_K": 3.5e-05, "coefficient_at_300_K_cm³_per_s": 4.5e-16, "cross_section_cm²": {"150 K": "under 1e-24", "450 K": 2.8e-22}, "its_activation_energy_near_300_K_eV": 0.15}}, "hole_capture": {"reaction": "P_Si–H_i(-2) + h⁺ → P_Si–H_i(-1)", "centre": "attractive", "energy_released_eV": {"HSE06": 4.84, "DD-r²SCAN": 6.76, "HISS": 5.65, "r²SCAN": 4.07}, "barrier_rests_on_an_extended_curve_in": "DD-r²SCAN and HISS", "barrier_on_the_curves_eV": {"HSE06": "not found, as too few points count", "DD-r²SCAN": "over 2.5", "HISS": "over 2.5", "r²SCAN": "not found, as too few points count"}, "Marcus's_barrier_eV": {"HSE06": 1.49, "DD-r²SCAN": "over 2.5", "HISS": 1.97, "r²SCAN": 0.99}, "emitted_light_eV": {"HSE06": 3.29, "DD-r²SCAN": 4.97, "HISS": 3.92, "r²SCAN": 2.66}, "its_width_at_0_K_eV": {"HSE06": 0.6, "DD-r²SCAN": 0.66, "HISS": 0.65, "r²SCAN": 0.56}, "absorbed_light_that_frees_the_carrier_eV": {"HSE06": 6.65, "DD-r²SCAN": 8.76, "HISS": 7.6, "r²SCAN": 5.82}, "doubts_on_the_cross_section": "An attractive centre often captures much faster through its hydrogen-like states.", "direct_multiphonon_cross_section_at_300_K_cm²": {"DD-r²SCAN": "under 1e-24", "HISS": "under 1e-24"}, "in_HSE06": {"coupling_eV_per_u½Å": 0.0066, "coupling_taken_at": "P_Si–H_i(-1)", "Sommerfeld_factor_at_300_K": 130.0}}, "agreement_between_methods": {"the_level_lies": {"in the gap's upper half": "HSE06, DD-r²SCAN, HISS and r²SCAN"}, "the_lower_barrier_on_the_curves_is": {"the electron's": "DD-r²SCAN and HISS"}, "the_electron's_capture_is": {"inverted": "HSE06, DD-r²SCAN, HISS and r²SCAN"}, "the_hole's_capture_is": {"inverted": "HSE06, DD-r²SCAN, HISS and r²SCAN"}, "range_of_λ_among_the_hybrids_as_percent_of_its_mean": 12}, "atoms_in_HSE06": {"orbital_that_takes_the_carrier": "By Löwdin's projections at x = 0.5 and one k-point, which can make like atoms differ, it has 55% on P1 (mostly p), 13% on O1 (mostly p), 6% on O3 (mostly p), 6% on O4 (mostly p) and 6% on Si1 (mostly s), and 0% on the half of the atoms that is furthest from the defect.", "bonds_and_near_distances_that_change_most_Å_from_-1_to_-2": ["O1–Si2 1.942 → 1.779", "O4–P1 1.560 → 1.657", "O3–P1 1.558 → 1.639", "O1–P1 1.494 → 1.564", "Si3–O2 1.797 → 1.739", "Si4–O3 1.632 → 1.584"], "columns": "atom | place at x = 0, in Å from the defect's middle | move to x = 1, in Å | moments at x = 0 and 1, in μB | Bader charges likewise", "nearest_atoms": ["O1 | 0.13 -0.93 1.32 | 0.21 -0.33 -0.05 | 0.14 0.00 | -1.53 -1.61", "O2 | 2.14 -0.52 0.00 | 0.09 0.02 -0.01 | 0.01 0.00 | -1.64 -1.65", "H1 | -1.29 1.15 -0.97 | -0.24 0.02 0.01 | 0.05 0.00 | -0.66 -0.69", "P1 | -0.63 -0.61 0.07 | 0.18 0.14 0.10 | 0.51 0.00 | 3.02 2.38", "Si1 | -2.16 1.71 -2.04 | -0.13 0.03 -0.02 | 0.07 0.00 | 3.21 3.20", "O3 | -2.13 -0.85 0.42 | 0.19 -0.09 0.24 | 0.06 0.00 | -1.62 -1.64", "O4 | -0.49 -1.49 -1.21 | 0.02 0.06 0.04 | 0.08 0.00 | -1.62 -1.63", "Si2 | 2.05 -0.79 1.62 | 0.01 -0.10 -0.02 | 0.00 0.00 | 3.32 3.32", "Si3 | 3.93 -0.42 -0.05 | 0.03 -0.01 0.01 | 0.00 0.00 | 3.33 3.33", "O5 | 3.74 -0.81 1.58 | 0.04 -0.10 -0.01 | 0.00 0.00 | -1.66 -1.66", "Si4 | -3.28 -0.59 1.55 | 0.09 -0.02 0.02 | 0.01 0.00 | 3.35 3.35"]}, "curves_in_HSE06": {"columns": "x | Q in u½Å | the cell's energy in eV above its own minimum, of P_Si–H_i(-1) | of P_Si–H_i(-2). Brackets mark a point that the curve leaves out, as one charge's electrons are changing their state there or before it, and a dash one that wasn't obtained.", "points": ["-1.33 | -5.35 | 2.603 | (6.623)", "-1.00 | -4.01 | 1.415 | 5.063", "-0.67 | -2.71 | 0.618 | 3.704", "-0.34 | -1.35 | 0.148 | 2.486", "0.00 | 0.00 | 0.000 | 1.478", "0.25 | 1.01 | 0.077 | 0.873", "0.50 | 2.01 | 0.308 | 0.407", "0.75 | 3.02 | 0.691 | 0.107", "1.00 | 4.02 | 1.215 | 0.000", "1.29 | 5.19 | 1.946 | 0.153", "1.57 | 6.32 | (2.746) | 0.605", "1.87 | 7.50 | – | 1.396", "2.18 | 8.77 | – | 2.586"]}, "host_crystal": {"primitive_cell_Å": ["4.9192 0.0000 0.0000", "-2.4596 4.2602 0.0000", "0.0000 0.0000 5.4160"], "supercell_matrix": [[-2, 1, 0], [-2, -3, 0], [2, 1, 2]], "nearest_image_Å": 13, "means_over_directions_in_r²SCAN": {"optical_permittivity": 2.4, "static_permittivity": 4.5, "mean_longitudinal_optical_phonon_meV": 124}, "masses_of_one_band_and_valley_in_HSE06": {"electron": {"density_of_states": 0.49, "harmonic_mean": 0.49}, "hole": {"density_of_states": 4.2, "harmonic_mean": 3.0}}}, "notes_on_the_results": {"notes_with_values_in_HSE06_unless_they_name_another_method": ["This P_Si–H_i(-1) lies 1.97 eV above the lowest that was found at that charge, and so is metastable. The level between the two charges' lowest states is at 6.82 eV from the valence band's edge.", "P_Si–H_i(-1) is never the lowest charge (a negative U), by at least 0.27 eV: 0 and -2 are equal at 7.09 eV from the valence band's edge.", "In the search for starts this pair at -2 lay above its separated parts at every Fermi level, so there it isn't bound, and would last only while they can't move.", "A level that involves a strongly relaxed state can depend on the cell. "]}, "run_times": ["HSE06 relaxation and search for lower electronic states in our DFT code, 4 runs (145 atoms): 19 to 24 s each on one H100.", "HSE06 in our DFT code: both charges' relaxations, the points of both curves, and the searches for lower electronic states (145 atoms): 122 s on one H100.", "HSE06 relaxation of the perfect supercell, and band edges in the primitive cell, in our DFT code (144 atoms): 15 s on one H200.", "HSE06 electron–phonon couplings with the band edges in our DFT code (145 atoms): 116 s on one H100.", "DD-r²SCAN in our DFT code: both charges' relaxations, the points of both curves, and the searches for lower electronic states (145 atoms): 179 s on one H100.", "DD-r²SCAN relaxation of the perfect supercell, and band edges in the primitive cell, in our DFT code (144 atoms): 14 s on one H200.", "HISS in our DFT code: both charges' relaxations, the points of both curves, and the searches for lower electronic states (145 atoms): 166 s on one H100.", "HISS relaxation of the perfect supercell, and band edges in the primitive cell, in our DFT code (144 atoms): 24 s on one H200.", "r²SCAN in our DFT code: both charges' relaxations, the points of both curves, and the searches for lower electronic states (145 atoms): 585 s on 32 vCPUs (AMD EPYC 9755).", "r²SCAN relaxation of the perfect supercell, and band edges in the primitive cell, in our DFT code (144 atoms): 10 s on 32 vCPUs (AMD EPYC)."]}